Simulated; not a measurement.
{"series": "dissociative adsorption, as the reaction changes (crystal: Si; face: (001)-2×1; cover of the other sites: H; at the two atoms of one dimer (bare Si and bare P))", "what_changes": "the reaction", "about": "These values are gathered from the members' own records, and the series may have further members that aren't given here. A pair of members is compared in the methods that have both. The methods disagree on it if two put it in opposite orders, each by more than any stated margin, and it's otherwise too close to tell if one is within that margin. Signs are counted likewise. A percentage is null where the mean size is within the margin. Agreement between methods doesn't show that they're right.", "quantities": [{"quantity": "the barrier from the lowest earlier minimum on the surface to the saddle, in eV", "methods_and_checks": [{"for": ["B₂H₆(g) → BH₃* + BH₃(g)"], "about": "Plane-wave PAW DFT on slabs in the DFT code, with no zero-point terms. A learned potential proposed the structures, r²SCAN+rVV10 converged them, and any other method is a single point on those. This sort of step missed our check against measurements. Against 3 measured activation energies of hydrides' and HCl's sticking on Si(001) and Ge(001), with zero-point terms added and the lowest of our mechanisms for each, r²SCAN+rVV10 was off by 0.33 eV on average (98% of their mean size), and too low in each. On the same structures the error was 0.26 eV (77%) in HSE06-D3(BJ), 0.21 eV (62%) in rev-vdW-DF2, 0.19 eV (57%) in RPBE. An apparent activation energy of sticking is only a rough measure of the saddle's energy from the gas. RPBE has no dispersion term, so can put a state that dispersion binds, as it does a large adsorbed molecule, far too high. The methods' agreement is therefore also counted without it."}, {"for": ["Ge₂H₆(g) → GeH₃* + GeH₃*", "SiHCl₃(g) → SiHCl₂* + Cl*", "SiH₂Cl₂(g) → SiH₂Cl* + Cl*", "Si₂H₆(g) → SiH₃* + SiH₃*"], "about": "Plane-wave PAW DFT on slabs in the DFT code, with no zero-point terms. A learned potential proposed the structures, r²SCAN+rVV10 converged them, and any other method is a single point on those. This sort of step missed our check against measurements. Against 3 measured activation energies of hydrides' and HCl's sticking on Si(001) and Ge(001), with zero-point terms added and the lowest of our mechanisms for each, r²SCAN+rVV10 was off by 0.33 eV on average (98% of their mean size), and too low in each. On the same structures the error was 0.26 eV (77%) in HSE06-D3(BJ), 0.21 eV (62%) in rev-vdW-DF2, 0.19 eV (57%) in RPBE. An apparent activation energy of sticking is only a rough measure of the saddle's energy from the gas. RPBE has no dispersion term, so can put a state that dispersion binds, as it does a large adsorbed molecule, far too high. The methods' agreement is therefore also counted without it. A value “on a cluster” is a hybrid's on the slab, corrected to the named method on a cluster that is cut from it, and so isn't independent of that hybrid's."}], "members": [{"member": "B₂H₆(g) → BH₃* + BH₃(g)", "note": "The path rises with no saddle."}, {"member": "Ge₂H₆(g) → GeH₃* + GeH₃*", "r²SCAN+rVV10": 0.61, "HSE06-D3(BJ)": 0.69, "rev-vdW-DF2": 0.54, "RPBE": 0.47, "ωB97M-V on a cluster": 0.78}, {"member": "SiHCl₃(g) → SiHCl₂* + Cl*", "r²SCAN+rVV10": 0.6, "HSE06-D3(BJ)": 0.53, "rev-vdW-DF2": 0.54, "RPBE": 0.9, "ωB97M-V on a cluster": 0.68}, {"member": "SiH₂Cl₂(g) → SiH₂Cl* + Cl*", "note": "Its own record lists a doubt. The program warned of one of its states in HSE06-D3(BJ).", "r²SCAN+rVV10": 1.04, "HSE06-D3(BJ)": 0.99, "rev-vdW-DF2": 0.94, "RPBE": 1.1}, {"member": "Si₂H₆(g) → SiH₃* + SiH₃*", "r²SCAN+rVV10": 0.5, "CCSD(T) on a cluster": 0.73, "HSE06-D3(BJ)": 0.58, "rev-vdW-DF2": 0.51, "RPBE": 0.38, "ωB97M-V on a cluster": 0.68}], "agreement": {"margin": 0.03, "all methods but RPBE and ωB97M-V on a cluster and CCSD(T) on a cluster": {"on_each_member's_sign": {"agree": 4, "disagree": 0}, "on_each_pair's_order": {"agree": 3, "disagree": 1, "too_close_to_tell": 2}}, "all methods": {"on_each_member's_sign": {"agree": 4, "disagree": 0}, "on_each_pair's_order": {"agree": 3, "disagree": 2, "too_close_to_tell": 1}}, "HSE06-D3(BJ) against r²SCAN+rVV10": {"on_each_member's_sign": {"agree": 4, "disagree": 0}, "on_each_pair's_order": {"agree": 4, "disagree": 1, "too_close_to_tell": 1}, "mean_difference": 0.01, "mean_absolute_difference_as_percent_of_the_mean_size": 10.2, "mean_absolute_difference_in_changes_between_members_as_percent_of_their_mean_size": 35.6}, "rev-vdW-DF2 against r²SCAN+rVV10": {"on_each_member's_sign": {"agree": 4, "disagree": 0}, "on_each_pair's_order": {"agree": 3, "disagree": 0, "too_close_to_tell": 3}, "mean_difference": -0.055, "mean_absolute_difference_as_percent_of_the_mean_size": 8.7, "mean_absolute_difference_in_changes_between_members_as_percent_of_their_mean_size": 20.9}, "RPBE against r²SCAN+rVV10": {"on_each_member's_sign": {"agree": 4, "disagree": 0}, "on_each_pair's_order": {"agree": 5, "disagree": 0, "too_close_to_tell": 1}, "mean_difference": 0.025, "mean_absolute_difference_as_percent_of_the_mean_size": 22.5, "mean_absolute_difference_in_changes_between_members_as_percent_of_their_mean_size": 92.0}, "ωB97M-V on a cluster against r²SCAN+rVV10": {"on_each_member's_sign": {"agree": 3, "disagree": 0}, "on_each_pair's_order": {"agree": 1, "disagree": 0, "too_close_to_tell": 2}, "mean_difference": 0.143, "mean_absolute_difference_as_percent_of_the_mean_size": 25.1, "mean_absolute_difference_in_changes_between_members_as_percent_of_their_mean_size": 90.9}}}, {"quantity": "the largest rise on the whole way from the reactants to the products, any desorption included, in eV", "methods_and_checks": [{"for": ["B₂H₆(g) → BH₃* + BH₃(g)"], "about": "Plane-wave PAW DFT on slabs in the DFT code, with no zero-point terms. A learned potential proposed the structures, r²SCAN+rVV10 converged them, and any other method is a single point on those. This sort of step missed our check against measurements. Against 3 measured activation energies of hydrides' and HCl's sticking on Si(001) and Ge(001), with zero-point terms added and the lowest of our mechanisms for each, r²SCAN+rVV10 was off by 0.33 eV on average (98% of their mean size), and too low in each. On the same structures the error was 0.26 eV (77%) in HSE06-D3(BJ), 0.21 eV (62%) in rev-vdW-DF2, 0.19 eV (57%) in RPBE. An apparent activation energy of sticking is only a rough measure of the saddle's energy from the gas. RPBE has no dispersion term, so can put a state that dispersion binds, as it does a large adsorbed molecule, far too high. The methods' agreement is therefore also counted without it."}, {"for": ["Ge₂H₆(g) → GeH₃* + GeH₃*", "SiHCl₃(g) → SiHCl₂* + Cl*", "SiH₂Cl₂(g) → SiH₂Cl* + Cl*", "Si₂H₆(g) → SiH₃* + SiH₃*"], "about": "Plane-wave PAW DFT on slabs in the DFT code, with no zero-point terms. A learned potential proposed the structures, r²SCAN+rVV10 converged them, and any other method is a single point on those. This sort of step missed our check against measurements. Against 3 measured activation energies of hydrides' and HCl's sticking on Si(001) and Ge(001), with zero-point terms added and the lowest of our mechanisms for each, r²SCAN+rVV10 was off by 0.33 eV on average (98% of their mean size), and too low in each. On the same structures the error was 0.26 eV (77%) in HSE06-D3(BJ), 0.21 eV (62%) in rev-vdW-DF2, 0.19 eV (57%) in RPBE. An apparent activation energy of sticking is only a rough measure of the saddle's energy from the gas. RPBE has no dispersion term, so can put a state that dispersion binds, as it does a large adsorbed molecule, far too high. The methods' agreement is therefore also counted without it. A value “on a cluster” is a hybrid's on the slab, corrected to the named method on a cluster that is cut from it, and so isn't independent of that hybrid's."}], "members": [{"member": "B₂H₆(g) → BH₃* + BH₃(g)", "note": "Its value was withheld."}, {"member": "Ge₂H₆(g) → GeH₃* + GeH₃*", "r²SCAN+rVV10": 0.61, "HSE06-D3(BJ)": 0.69, "rev-vdW-DF2": 0.54, "RPBE": 0.84, "ωB97M-V on a cluster": 0.78}, {"member": "SiHCl₃(g) → SiHCl₂* + Cl*", "r²SCAN+rVV10": 0.6, "HSE06-D3(BJ)": 0.53, "rev-vdW-DF2": 0.54, "RPBE": 1.17, "ωB97M-V on a cluster": 0.68}, {"member": "SiH₂Cl₂(g) → SiH₂Cl* + Cl*", "note": "Its own record lists a doubt. The program warned of one of its states in HSE06-D3(BJ).", "r²SCAN+rVV10": 1.04, "HSE06-D3(BJ)": 0.99, "rev-vdW-DF2": 0.94, "RPBE": 1.29}, {"member": "Si₂H₆(g) → SiH₃* + SiH₃*", "r²SCAN+rVV10": 0.5, "CCSD(T) on a cluster": 0.73, "HSE06-D3(BJ)": 0.58, "rev-vdW-DF2": 0.51, "RPBE": 0.74, "ωB97M-V on a cluster": 0.68}], "agreement": {"margin": 0.03, "all methods but RPBE and ωB97M-V on a cluster and CCSD(T) on a cluster": {"on_each_member's_sign": {"agree": 4, "disagree": 0}, "on_each_pair's_order": {"agree": 3, "disagree": 1, "too_close_to_tell": 2}}, "all methods": {"on_each_member's_sign": {"agree": 4, "disagree": 0}, "on_each_pair's_order": {"agree": 3, "disagree": 2, "too_close_to_tell": 1}}, "HSE06-D3(BJ) against r²SCAN+rVV10": {"on_each_member's_sign": {"agree": 4, "disagree": 0}, "on_each_pair's_order": {"agree": 4, "disagree": 1, "too_close_to_tell": 1}, "mean_difference": 0.01, "mean_absolute_difference_as_percent_of_the_mean_size": 10.2, "mean_absolute_difference_in_changes_between_members_as_percent_of_their_mean_size": 35.6}, "rev-vdW-DF2 against r²SCAN+rVV10": {"on_each_member's_sign": {"agree": 4, "disagree": 0}, "on_each_pair's_order": {"agree": 3, "disagree": 0, "too_close_to_tell": 3}, "mean_difference": -0.055, "mean_absolute_difference_as_percent_of_the_mean_size": 8.7, "mean_absolute_difference_in_changes_between_members_as_percent_of_their_mean_size": 20.9}, "RPBE against r²SCAN+rVV10": {"on_each_member's_sign": {"agree": 4, "disagree": 0}, "on_each_pair's_order": {"agree": 5, "disagree": 0, "too_close_to_tell": 1}, "mean_difference": 0.323, "mean_absolute_difference_as_percent_of_the_mean_size": 46.9, "mean_absolute_difference_in_changes_between_members_as_percent_of_their_mean_size": 63.2}, "ωB97M-V on a cluster against r²SCAN+rVV10": {"on_each_member's_sign": {"agree": 3, "disagree": 0}, "on_each_pair's_order": {"agree": 1, "disagree": 0, "too_close_to_tell": 2}, "mean_difference": 0.143, "mean_absolute_difference_as_percent_of_the_mean_size": 25.1, "mean_absolute_difference_in_changes_between_members_as_percent_of_their_mean_size": 90.9}}}, {"quantity": "the saddle's energy from the gas, in eV", "methods_and_checks": [{"for": ["B₂H₆(g) → BH₃* + BH₃(g)"], "about": "Plane-wave PAW DFT on slabs in the DFT code, with no zero-point terms. A learned potential proposed the structures, r²SCAN+rVV10 converged them, and any other method is a single point on those. This sort of step missed our check against measurements. Against 3 measured activation energies of hydrides' and HCl's sticking on Si(001) and Ge(001), with zero-point terms added and the lowest of our mechanisms for each, r²SCAN+rVV10 was off by 0.33 eV on average (98% of their mean size), and too low in each. On the same structures the error was 0.26 eV (77%) in HSE06-D3(BJ), 0.21 eV (62%) in rev-vdW-DF2, 0.19 eV (57%) in RPBE. An apparent activation energy of sticking is only a rough measure of the saddle's energy from the gas. RPBE has no dispersion term, so can put a state that dispersion binds, as it does a large adsorbed molecule, far too high. The methods' agreement is therefore also counted without it."}, {"for": ["Ge₂H₆(g) → GeH₃* + GeH₃*", "SiHCl₃(g) → SiHCl₂* + Cl*", "SiH₂Cl₂(g) → SiH₂Cl* + Cl*", "Si₂H₆(g) → SiH₃* + SiH₃*"], "about": "Plane-wave PAW DFT on slabs in the DFT code, with no zero-point terms. A learned potential proposed the structures, r²SCAN+rVV10 converged them, and any other method is a single point on those. This sort of step missed our check against measurements. Against 3 measured activation energies of hydrides' and HCl's sticking on Si(001) and Ge(001), with zero-point terms added and the lowest of our mechanisms for each, r²SCAN+rVV10 was off by 0.33 eV on average (98% of their mean size), and too low in each. On the same structures the error was 0.26 eV (77%) in HSE06-D3(BJ), 0.21 eV (62%) in rev-vdW-DF2, 0.19 eV (57%) in RPBE. An apparent activation energy of sticking is only a rough measure of the saddle's energy from the gas. RPBE has no dispersion term, so can put a state that dispersion binds, as it does a large adsorbed molecule, far too high. The methods' agreement is therefore also counted without it. A value “on a cluster” is a hybrid's on the slab, corrected to the named method on a cluster that is cut from it, and so isn't independent of that hybrid's."}], "members": [{"member": "B₂H₆(g) → BH₃* + BH₃(g)", "note": "The path rises with no saddle."}, {"member": "Ge₂H₆(g) → GeH₃* + GeH₃*", "r²SCAN+rVV10": 0.2, "HSE06-D3(BJ)": 0.06, "rev-vdW-DF2": 0.13, "RPBE": 0.84, "ωB97M-V on a cluster": 0.21}, {"member": "SiHCl₃(g) → SiHCl₂* + Cl*", "r²SCAN+rVV10": 0.24, "HSE06-D3(BJ)": -0.02, "rev-vdW-DF2": 0.17, "RPBE": 1.17, "ωB97M-V on a cluster": 0.19}, {"member": "SiH₂Cl₂(g) → SiH₂Cl* + Cl*", "note": "Its own record lists a doubt. The program warned of one of its states in HSE06-D3(BJ).", "r²SCAN+rVV10": 0.7, "HSE06-D3(BJ)": 0.49, "rev-vdW-DF2": 0.6, "RPBE": 1.29}, {"member": "Si₂H₆(g) → SiH₃* + SiH₃*", "r²SCAN+rVV10": 0.1, "CCSD(T) on a cluster": 0.2, "HSE06-D3(BJ)": -0.04, "rev-vdW-DF2": 0.09, "RPBE": 0.74, "ωB97M-V on a cluster": 0.12}], "agreement": {"margin": 0.03, "all methods but RPBE and ωB97M-V on a cluster and CCSD(T) on a cluster": {"on_each_member's_sign": {"agree": 2, "disagree": 1, "too_close_to_tell": 1}, "on_each_pair's_order": {"agree": 4, "disagree": 1, "too_close_to_tell": 1}}, "all methods": {"on_each_member's_sign": {"agree": 2, "disagree": 1, "too_close_to_tell": 1}, "on_each_pair's_order": {"agree": 4, "disagree": 1, "too_close_to_tell": 1}}, "HSE06-D3(BJ) against r²SCAN+rVV10": {"on_each_member's_sign": {"agree": 2, "disagree": 1, "too_close_to_tell": 1}, "on_each_pair's_order": {"agree": 4, "disagree": 1, "too_close_to_tell": 1}, "mean_difference": -0.188, "mean_absolute_difference_as_percent_of_the_mean_size": 60.5, "mean_absolute_difference_in_changes_between_members_as_percent_of_their_mean_size": 23.4}, "rev-vdW-DF2 against r²SCAN+rVV10": {"on_each_member's_sign": {"agree": 4, "disagree": 0}, "on_each_pair's_order": {"agree": 6, "disagree": 0}, "mean_difference": -0.0625, "mean_absolute_difference_as_percent_of_the_mean_size": 20.2, "mean_absolute_difference_in_changes_between_members_as_percent_of_their_mean_size": 14.7}, "RPBE against r²SCAN+rVV10": {"on_each_member's_sign": {"agree": 4, "disagree": 0}, "on_each_pair's_order": {"agree": 6, "disagree": 0}, "mean_difference": 0.7, "mean_absolute_difference_as_percent_of_the_mean_size": 225.8, "mean_absolute_difference_in_changes_between_members_as_percent_of_their_mean_size": 55.4}, "ωB97M-V on a cluster against r²SCAN+rVV10": {"on_each_member's_sign": {"agree": 3, "disagree": 0}, "on_each_pair's_order": {"agree": 2, "disagree": 0, "too_close_to_tell": 1}, "mean_difference": -0.00667, "mean_absolute_difference_as_percent_of_the_mean_size": 14.8, "mean_absolute_difference_in_changes_between_members_as_percent_of_their_mean_size": 50.0}}}, {"quantity": "the adsorption energy, in eV", "methods_and_checks": [{"for": ["B₂H₆(g) → BH₃* + BH₃(g)"], "about": "Plane-wave PAW DFT on slabs in the DFT code, with no zero-point terms. A learned potential proposed the structures, r²SCAN+rVV10 converged them, and any other method is a single point on those. This sort of step missed our check against measurements. Against 3 measured activation energies of hydrides' and HCl's sticking on Si(001) and Ge(001), with zero-point terms added and the lowest of our mechanisms for each, r²SCAN+rVV10 was off by 0.33 eV on average (98% of their mean size), and too low in each. On the same structures the error was 0.26 eV (77%) in HSE06-D3(BJ), 0.21 eV (62%) in rev-vdW-DF2, 0.19 eV (57%) in RPBE. An apparent activation energy of sticking is only a rough measure of the saddle's energy from the gas. RPBE has no dispersion term, so can put a state that dispersion binds, as it does a large adsorbed molecule, far too high. The methods' agreement is therefore also counted without it."}, {"for": ["Ge₂H₆(g) → GeH₃* + GeH₃*", "SiHCl₃(g) → SiHCl₂* + Cl*", "SiH₂Cl₂(g) → SiH₂Cl* + Cl*", "Si₂H₆(g) → SiH₃* + SiH₃*"], "about": "Plane-wave PAW DFT on slabs in the DFT code, with no zero-point terms. A learned potential proposed the structures, r²SCAN+rVV10 converged them, and any other method is a single point on those. This sort of step missed our check against measurements. Against 3 measured activation energies of hydrides' and HCl's sticking on Si(001) and Ge(001), with zero-point terms added and the lowest of our mechanisms for each, r²SCAN+rVV10 was off by 0.33 eV on average (98% of their mean size), and too low in each. On the same structures the error was 0.26 eV (77%) in HSE06-D3(BJ), 0.21 eV (62%) in rev-vdW-DF2, 0.19 eV (57%) in RPBE. An apparent activation energy of sticking is only a rough measure of the saddle's energy from the gas. RPBE has no dispersion term, so can put a state that dispersion binds, as it does a large adsorbed molecule, far too high. The methods' agreement is therefore also counted without it. A value “on a cluster” is a hybrid's on the slab, corrected to the named method on a cluster that is cut from it, and so isn't independent of that hybrid's."}], "members": [{"member": "B₂H₆(g) → BH₃* + BH₃(g)", "note": "Its own record lists a doubt.", "r²SCAN+rVV10": -0.22, "HSE06-D3(BJ)": -0.3, "rev-vdW-DF2": -0.24, "RPBE": 0.17}, {"member": "Ge₂H₆(g) → GeH₃* + GeH₃*", "r²SCAN+rVV10": -0.41, "HSE06-D3(BJ)": -0.63, "rev-vdW-DF2": -0.41, "RPBE": 0.37, "ωB97M-V on a cluster": -0.57}, {"member": "SiHCl₃(g) → SiHCl₂* + Cl*", "r²SCAN+rVV10": -0.36, "HSE06-D3(BJ)": -0.54, "rev-vdW-DF2": -0.37, "RPBE": 0.26, "ωB97M-V on a cluster": -0.5}, {"member": "SiH₂Cl₂(g) → SiH₂Cl* + Cl*", "note": "Its own record lists a doubt.", "r²SCAN+rVV10": -0.34, "CCSD(T) on a cluster": -0.44, "HSE06-D3(BJ)": -0.5, "rev-vdW-DF2": -0.35, "RPBE": 0.2, "ωB97M-V on a cluster": -0.45}, {"member": "Si₂H₆(g) → SiH₃* + SiH₃*", "r²SCAN+rVV10": -0.4, "CCSD(T) on a cluster": -0.53, "HSE06-D3(BJ)": -0.62, "rev-vdW-DF2": -0.42, "RPBE": 0.36, "ωB97M-V on a cluster": -0.56}], "agreement": {"margin": 0.03, "all methods but RPBE and ωB97M-V on a cluster and CCSD(T) on a cluster": {"on_each_member's_sign": {"agree": 5, "disagree": 0}, "on_each_pair's_order": {"agree": 8, "disagree": 0, "too_close_to_tell": 2}}, "all methods": {"on_each_member's_sign": {"agree": 0, "disagree": 5}, "on_each_pair's_order": {"agree": 0, "disagree": 8, "too_close_to_tell": 2}}, "HSE06-D3(BJ) against r²SCAN+rVV10": {"on_each_member's_sign": {"agree": 5, "disagree": 0}, "on_each_pair's_order": {"agree": 8, "disagree": 0, "too_close_to_tell": 2}, "mean_difference": -0.172, "mean_absolute_difference_as_percent_of_the_mean_size": 49.7, "mean_absolute_difference_in_changes_between_members_as_percent_of_their_mean_size": 77.3}, "rev-vdW-DF2 against r²SCAN+rVV10": {"on_each_member's_sign": {"agree": 5, "disagree": 0}, "on_each_pair's_order": {"agree": 8, "disagree": 0, "too_close_to_tell": 2}, "mean_difference": -0.012, "mean_absolute_difference_as_percent_of_the_mean_size": 3.5, "mean_absolute_difference_in_changes_between_members_as_percent_of_their_mean_size": 11.4}, "RPBE against r²SCAN+rVV10": {"on_each_member's_sign": {"agree": 0, "disagree": 5}, "on_each_pair's_order": {"agree": 0, "disagree": 7, "too_close_to_tell": 3}, "mean_difference": 0.618, "mean_absolute_difference_as_percent_of_the_mean_size": 178.6, "mean_absolute_difference_in_changes_between_members_as_percent_of_their_mean_size": 227.3}, "ωB97M-V on a cluster against r²SCAN+rVV10": {"on_each_member's_sign": {"agree": 4, "disagree": 0}, "on_each_pair's_order": {"agree": 4, "disagree": 0, "too_close_to_tell": 2}, "mean_difference": -0.143, "mean_absolute_difference_as_percent_of_the_mean_size": 37.7, "mean_absolute_difference_in_changes_between_members_as_percent_of_their_mean_size": 68.0}, "CCSD(T) on a cluster against r²SCAN+rVV10": {"on_each_member's_sign": {"agree": 2, "disagree": 0}, "on_each_pair's_order": {"agree": 1, "disagree": 0}, "mean_difference": -0.115, "mean_absolute_difference_as_percent_of_the_mean_size": 31.1, "mean_absolute_difference_in_changes_between_members_as_percent_of_their_mean_size": 50.0}}}, {"quantity": "the reaction energy, in eV", "methods_and_checks": [{"for": ["B₂H₆(g) → BH₃* + BH₃(g)"], "about": "Plane-wave PAW DFT on slabs in the DFT code, with no zero-point terms. A learned potential proposed the structures, r²SCAN+rVV10 converged them, and any other method is a single point on those. This sort of step missed our check against measurements. Against 3 measured activation energies of hydrides' and HCl's sticking on Si(001) and Ge(001), with zero-point terms added and the lowest of our mechanisms for each, r²SCAN+rVV10 was off by 0.33 eV on average (98% of their mean size), and too low in each. On the same structures the error was 0.26 eV (77%) in HSE06-D3(BJ), 0.21 eV (62%) in rev-vdW-DF2, 0.19 eV (57%) in RPBE. An apparent activation energy of sticking is only a rough measure of the saddle's energy from the gas. RPBE has no dispersion term, so can put a state that dispersion binds, as it does a large adsorbed molecule, far too high. The methods' agreement is therefore also counted without it."}, {"for": ["Ge₂H₆(g) → GeH₃* + GeH₃*", "SiHCl₃(g) → SiHCl₂* + Cl*", "SiH₂Cl₂(g) → SiH₂Cl* + Cl*", "Si₂H₆(g) → SiH₃* + SiH₃*"], "about": "Plane-wave PAW DFT on slabs in the DFT code, with no zero-point terms. A learned potential proposed the structures, r²SCAN+rVV10 converged them, and any other method is a single point on those. This sort of step missed our check against measurements. Against 3 measured activation energies of hydrides' and HCl's sticking on Si(001) and Ge(001), with zero-point terms added and the lowest of our mechanisms for each, r²SCAN+rVV10 was off by 0.33 eV on average (98% of their mean size), and too low in each. On the same structures the error was 0.26 eV (77%) in HSE06-D3(BJ), 0.21 eV (62%) in rev-vdW-DF2, 0.19 eV (57%) in RPBE. An apparent activation energy of sticking is only a rough measure of the saddle's energy from the gas. RPBE has no dispersion term, so can put a state that dispersion binds, as it does a large adsorbed molecule, far too high. The methods' agreement is therefore also counted without it. A value “on a cluster” is a hybrid's on the slab, corrected to the named method on a cluster that is cut from it, and so isn't independent of that hybrid's."}], "members": [{"member": "B₂H₆(g) → BH₃* + BH₃(g)", "note": "Its own record lists a doubt.", "r²SCAN+rVV10": 0.8, "HSE06-D3(BJ)": 0.74, "rev-vdW-DF2": 0.74, "RPBE": 0.98}, {"member": "Ge₂H₆(g) → GeH₃* + GeH₃*", "note": "The program warned of one of its states in HSE06-D3(BJ).", "r²SCAN+rVV10": -0.79, "HSE06-D3(BJ)": -1.08, "rev-vdW-DF2": -0.79, "RPBE": 0.04}, {"member": "SiHCl₃(g) → SiHCl₂* + Cl*", "note": "The program warned of one of its states in HSE06-D3(BJ).", "r²SCAN+rVV10": -0.71, "HSE06-D3(BJ)": -1.0, "rev-vdW-DF2": -0.73, "RPBE": 0.26}, {"member": "SiH₂Cl₂(g) → SiH₂Cl* + Cl*", "note": "Its own record lists a doubt. The program warned of one of its states in HSE06-D3(BJ).", "r²SCAN+rVV10": -0.7, "HSE06-D3(BJ)": -0.96, "rev-vdW-DF2": -0.71, "RPBE": 0.1}, {"member": "Si₂H₆(g) → SiH₃* + SiH₃*", "note": "The program warned of one of its states in HSE06-D3(BJ).", "r²SCAN+rVV10": -0.89, "HSE06-D3(BJ)": -1.16, "rev-vdW-DF2": -0.9, "RPBE": -0.08}], "agreement": {"margin": 0.03, "all methods but RPBE": {"on_each_member's_sign": {"agree": 5, "disagree": 0}, "on_each_pair's_order": {"agree": 9, "disagree": 0, "too_close_to_tell": 1}}, "all methods": {"on_each_member's_sign": {"agree": 2, "disagree": 3}, "on_each_pair's_order": {"agree": 9, "disagree": 1}}, "HSE06-D3(BJ) against r²SCAN+rVV10": {"on_each_member's_sign": {"agree": 5, "disagree": 0}, "on_each_pair's_order": {"agree": 9, "disagree": 0, "too_close_to_tell": 1}, "mean_difference": -0.234, "mean_absolute_difference_as_percent_of_the_mean_size": 30.1, "mean_absolute_difference_in_changes_between_members_as_percent_of_their_mean_size": 14.1}, "rev-vdW-DF2 against r²SCAN+rVV10": {"on_each_member's_sign": {"agree": 5, "disagree": 0}, "on_each_pair's_order": {"agree": 9, "disagree": 0, "too_close_to_tell": 1}, "mean_difference": -0.02, "mean_absolute_difference_as_percent_of_the_mean_size": 2.6, "mean_absolute_difference_in_changes_between_members_as_percent_of_their_mean_size": 3.7}, "RPBE against r²SCAN+rVV10": {"on_each_member's_sign": {"agree": 2, "disagree": 3}, "on_each_pair's_order": {"agree": 9, "disagree": 0, "too_close_to_tell": 1}, "mean_difference": 0.718, "mean_absolute_difference_as_percent_of_the_mean_size": 92.3, "mean_absolute_difference_in_changes_between_members_as_percent_of_their_mean_size": 46.4}}}]}